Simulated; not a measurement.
{"material": "ScRh₃ on GaN(0001)", "family": "contacts to nitride semiconductors", "design": {"semiconductor": "GaN", "face": "(0001)", "contact": "ScRh3"}, "name": "ScRh₃ on GaN(0001)", "semiconductor": "GaN", "semiconductor_face": "(0001)", "contact": "ScRh3", "contact_structure": "relaxed from COD 2310176", "contact_space_group": "Pm-3m", "spin": "none, so any magnetic order is left out", "terminating_element": null, "segregated_element": null, "method": "Periodic cells of alternating semiconductor and contact, each with two interfaces and its own orientation of the contact, which takes the strain. The learned potential PET-MAD chose each cell's endings and arrangement. Our DFT code then relaxed all but the semiconductor's middle in r²SCAN (PAW, 480 eV). A barrier joins r²SCAN's Fermi level to the bulk's HSE06 band edges through the electrostatic potential in that middle, with spin–orbit coupling in the valence edge. It is the named face's, and the interface energy is the mean of that face's and the opposite one's. The interface energy is against the bulk semiconductor and the strained contact, whose strain energy is the learned potential's, at the chemical potentials given, which are in the middle of any range that is left free, and against the pure element for any added atoms. That with no reservoir has each cell at the potentials that favour it least, of those that the two crystals allow. A relaxation has settled once its forces are under 0.12 eV/Å and the next step promises under 0.03 eV, or once they are under 0.35 eV/Å and two steps have gained under 0.03 eV.", "check_against_measurements": {"summary": "This method failed its comparison with measurements on such contacts. Against published electron barriers of 13 contacts on GaN and AlN, it was 1.16 eV off (root mean square), though studies of n-type and p-type layers differ by more than that among themselves. Within one study, the difference between two contacts was 1.00 eV off, which is worse than the 0.42 eV of predicting none. AlGaN₂, BN, most compounds and interface energies are unchecked. That comparison came before the search was made to favour stoichiometric faces, and a rerun of most of its cases was still worse than predicting none. The calculated gaps of GaN and AlN are 3.15 and 5.61 eV, against a measured 3.43 (Liu et al., MRS Proceedings) and 6.02 (Physical Review B 82, 075208, 2010). So these values are this method's, and aren't known to be a real contact's.", "properties": {}}, "notes": ["on this polar face the barrier is rough, as the potential's slope in the semiconductor's middle is followed in a straight line to the face", "every interface is clean and at 0 K; the search lets the outer 3 to 4 Å of each crystal mix, which for a reactive metal can take up most or all of the contact, as that may be only 11 Å thick", "the search is short and can miss the lowest arrangement, and the barriers have no image lowering or band bending", "the k-mesh is shifted to leave out the zone's centre, so states at a band's very edge aren't sampled; a negative barrier means that the Fermi level lies in the band, and its size is rough", "VASP supplied the band edges' small steps from the k-mesh to the true extrema, and the spin–orbit shift", "in choosing the cells, any more or less N than a stoichiometric face has was priced at whichever end of the semiconductor's range of chemical potentials favours it least", "the search could add or remove outer atoms, so the element that meets the contact needn't be the one that usually ends this face"], "electron_barrier_eV": 1.39, "hole_barrier_eV": 1.76, "hse06_band_gap_eV": 3.15, "interface_energy_J_per_m2": 1.07, "interface_energy_with_no_reservoir_J_per_m2": 1.92, "values_are": "means over the cells", "cells_without_a_result": 0, "barrier_standard_error_eV": 0.23, "barrier_standard_error_is": "from these cells' scatter", "chemical_potentials_against_the_elements_eV": {"Ga": -0.65, "N": -0.65, "Sc": -1.31, "Rh": -0.44}, "cells": [{"contact_face": "(111)", "contact_strains_percent": [0.2, 0.2], "area_angstrom2": 26.4, "formula": "Ga27N28Rh16Sc7", "electron_barrier_eV": 1.62, "hole_barrier_eV": 1.53, "interface_energy_J_per_m2": 1.06, "rough_electron_barrier_at_the_opposite_face_eV": -0.02, "k_mesh": [6, 6, 1], "largest_force_eV_per_angstrom": 0.031, "relaxation_settled": true, "thickest_mixed_layer_angstrom": 1.1, "contact_atoms": 23, "contact_atoms_over_3.6_angstrom_from_the_semiconductors": 12, "structure_from_the_learned_potential": {"lattice_angstrom": [[0.0, 5.523, 0.0], [-4.783, -2.761, 0.0], [-0.862, -0.502, 36.91]], "species": ["Sc", "Rh", "Rh", "Rh", "N", "Rh", "Sc", "Sc", "N", "N", "N", "Ga", "Ga", "Ga", "N", "N", "N", "Ga", "Ga", "Ga", "N", "N", "N", "Ga", "Ga", "Ga", "N", "N", "N", "Ga", "Ga", "Ga", "N", "N", "N", "Ga", "Ga", "Ga", "N", "N", "N", "Ga", "Ga", "Ga", "N", "N", "N", "Ga", "Ga", "Ga", "N", "N", "N", "Ga", "Ga", "Ga", "N", "N", "N", "Ga", "Ga", "Ga", "Sc", "Rh", "Rh", "Rh", "Rh", "Rh", "Rh", "Sc", "Rh", "Rh", "Sc", "Rh", "Rh", "Rh", "Sc", "Rh"], "cartesian_positions_angstrom": [[-0.855, 3.22, -14.934], [-3.105, -0.76, -14.815], [-0.693, 0.462, -14.799], [-3.162, 1.858, -14.588], [-4.495, -1.061, -13.386], [-2.802, 3.541, -12.477], [-1.498, 0.97, -12.428], [-4.597, 0.897, -12.29], [-1.517, 2.736, -10.827], [-3.163, 0.062, -10.784], [-0.044, 5.469, -10.769], [-4.702, -0.979, -10.043], [-1.609, 4.591, -10.021], [-3.16, 1.893, -10.016], [-4.776, -0.921, -8.132], [-1.603, 4.595, -8.109], [-3.18, 1.853, -8.11], [-0.003, 0.0, -7.445], [-3.188, 0.005, -7.444], [-1.584, 2.761, -7.439], [-3.188, 0.001, -5.52], [0.0, 0.001, -5.521], [-1.59, 2.76, -5.517], [0.003, 1.841, -4.852], [-1.593, -0.919, -4.854], [-3.187, 1.842, -4.854], [0.0, 1.841, -2.917], [-1.594, -0.92, -2.917], [-3.188, 1.841, -2.917], [-3.188, 0.0, -2.277], [0.0, 0.0, -2.277], [-1.594, 2.761, -2.277], [-3.188, 0.0, -0.32], [0.0, 0.0, -0.32], [-1.594, 2.761, -0.32], [0.0, 1.841, 0.32], [-1.594, -0.92, 0.32], [-3.188, 1.841, 0.32], [0.0, 1.841, 2.277], [-1.594, -0.92, 2.277], [-3.188, 1.841, 2.277], [-3.188, 0.0, 2.917], [0.0, 0.0, 2.917], [-1.594, 2.761, 2.917], [-3.189, -0.001, 4.876], [-0.001, -0.0, 4.864], [-1.596, 2.76, 4.878], [0.001, 1.833, 5.506], [-1.589, -0.916, 5.506], [-3.197, 1.844, 5.506], [-1.583, -0.91, 7.463], [-3.207, 1.846, 7.463], [-4.782, -0.939, 7.463], [-1.596, 2.761, 8.057], [-3.191, -0.0, 8.073], [-0.003, -0.0, 8.15], [-1.598, 2.759, 9.982], [-3.192, -0.002, 10.011], [-0.005, -0.002, 10.199], [-3.13, 1.81, 10.723], [-0.009, 1.908, 10.724], [-1.654, 4.56, 10.724], [-0.009, 0.004, 13.085], [-0.042, 2.74, 13.114], [-2.367, 4.129, 13.114], [-2.404, 1.42, 13.114], [-4.014, -1.377, 15.348], [-3.979, 1.393, 15.335], [-1.598, -0.012, 15.342], [-1.603, 2.768, 15.391], [-0.817, 1.373, 17.614], [-3.196, 2.759, 17.602], [-3.204, -0.007, 17.586], [-0.789, 4.141, 17.599], [-2.395, -1.37, 19.838], [-0.005, 2.787, 19.858], [0.017, 0.008, 19.861], [-2.413, 1.353, 19.843]]}, "structure_relaxed_in_r2scan": {"lattice_angstrom": [[0.0, 5.523, 0.0], [-4.783, -2.761, 0.0], [-0.898, -0.394, 36.956]], "species": ["Sc", "Rh", "Rh", "Rh", "N", "Rh", "Sc", "Sc", "N", "N", "N", "Ga", "Ga", "Ga", "N", "N", "N", "Ga", "Ga", "Ga", "N", "N", "N", "Ga", "Ga", "Ga", "N", "N", "N", "Ga", "Ga", "Ga", "N", "N", "N", "Ga", "Ga", "Ga", "N", "N", "N", "Ga", "Ga", "Ga", "N", "N", "N", "Ga", "Ga", "Ga", "N", "N", "N", "Ga", "Ga", "Ga", "N", "N", "N", "Ga", "Ga", "Ga", "Sc", "Rh", "Rh", "Rh", "Rh", "Rh", "Rh", "Sc", "Rh", "Rh", "Sc", "Rh", "Rh", "Rh", "Sc", "Rh"], "cartesian_positions_angstrom": [[-0.872, 3.107, -14.981], [-3.1, -0.89, -14.821], [-0.665, 0.37, -14.861], [-3.149, 1.734, -14.755], [-4.579, -1.0, -13.457], [-2.502, 3.338, -12.662], [-1.438, 0.915, -12.481], [-4.553, 0.818, -12.372], [-1.537, 2.733, -10.748], [-3.167, 0.065, -10.747], [-0.037, 5.476, -10.758], [-4.712, -0.973, -10.055], [-1.611, 4.589, -10.049], [-3.173, 1.886, -10.031], [-4.777, -0.921, -8.113], [-1.604, 4.601, -8.098], [-3.189, 1.855, -8.089], [-0.007, 0.002, -7.454], [-3.19, 0.006, -7.457], [-1.59, 2.764, -7.456], [-3.19, 0.003, -5.512], [-0.002, 0.003, -5.51], [-1.591, 2.763, -5.511], [0.0, 1.843, -4.862], [-1.596, -0.918, -4.863], [-3.188, 1.844, -4.864], [0.0, 1.841, -2.917], [-1.594, -0.92, -2.917], [-3.188, 1.841, -2.917], [-3.188, 0.0, -2.277], [0.0, 0.0, -2.277], [-1.594, 2.761, -2.277], [-3.188, 0.0, -0.32], [0.0, 0.0, -0.32], [-1.594, 2.761, -0.32], [0.0, 1.841, 0.32], [-1.594, -0.92, 0.32], [-3.188, 1.841, 0.32], [0.0, 1.841, 2.277], [-1.594, -0.92, 2.277], [-3.188, 1.841, 2.277], [-3.188, 0.0, 2.917], [0.0, 0.0, 2.917], [-1.594, 2.761, 2.917], [-3.188, 0.0, 4.864], [0.0, 0.0, 4.852], [-1.594, 2.761, 4.868], [0.003, 1.832, 5.51], [-1.587, -0.914, 5.51], [-3.197, 1.843, 5.511], [-1.58, -0.906, 7.454], [-3.207, 1.846, 7.455], [-4.777, -0.939, 7.454], [-1.594, 2.762, 8.061], [-3.188, -0.0, 8.088], [0.0, 0.0, 8.164], [-1.593, 2.762, 9.967], [-3.188, -0.001, 10.016], [-0.0, -0.001, 10.182], [-3.116, 1.818, 10.742], [-0.016, 1.914, 10.744], [-1.65, 4.55, 10.746], [-0.004, -0.005, 13.101], [-0.026, 2.719, 13.117], [-2.369, 4.142, 13.118], [-2.417, 1.4, 13.113], [-4.011, -1.387, 15.355], [-4.001, 1.383, 15.342], [-1.6, -0.024, 15.346], [-1.61, 2.744, 15.354], [-0.814, 1.374, 17.6], [-3.197, 2.767, 17.579], [-3.21, -0.001, 17.592], [-0.808, 4.139, 17.583], [-2.395, -1.368, 19.843], [-0.022, 2.783, 19.849], [0.027, 0.004, 19.84], [-2.408, 1.347, 19.814]]}}, {"contact_face": "(100)", "contact_strains_percent": [0.2, -3.5], "area_angstrom2": 44.0, "formula": "Ga46N45Rh27Sc12", "electron_barrier_eV": 1.17, "hole_barrier_eV": 1.99, "interface_energy_J_per_m2": 1.08, "rough_electron_barrier_at_the_opposite_face_eV": 1.28, "k_mesh": [6, 4, 1], "largest_force_eV_per_angstrom": 0.101, "relaxation_settled": true, "thickest_mixed_layer_angstrom": 0.4, "contact_atoms": 39, "contact_atoms_over_3.6_angstrom_from_the_semiconductors": 26, "structure_from_the_learned_potential": {"lattice_angstrom": [[0.0, 5.523, 0.0], [-7.971, -2.761, 0.0], [-2.738, -0.08, 37.608]], "species": ["Rh", "Rh", "Rh", "Rh", "Rh", "Rh", "Sc", "Rh", "Rh", "Sc", "Sc", "N", "N", "N", "N", "N", "Ga", "Ga", "Ga", "Ga", "Ga", "N", "N", "N", "N", "N", "Ga", "Ga", "Ga", "Ga", "Ga", "N", "N", "N", "N", "N", "Ga", "Ga", "Ga", "Ga", "Ga", "N", "N", "N", "N", "N", "Ga", "Ga", "Ga", "Ga", "Ga", "N", "N", "N", "N", "N", "Ga", "Ga", "Ga", "Ga", "Ga", "N", "N", "N", "N", "N", "Ga", "Ga", "Ga", "Ga", "Ga", "N", "N", "N", "N", "N", "Ga", "Ga", "Ga", "Ga", "Ga", "N", "N", "N", "N", "Ga", "Ga", "Ga", "Ga", "Ga", "N", "N", "N", "N", "Ga", "Ga", "Ga", "Ga", "N", "Ga", "N", "Rh", "Sc", "Sc", "Sc", "Ga", "Rh", "Rh", "Rh", "Rh", "Rh", "Rh", "Sc", "Sc", "Sc", "Rh", "Rh", "Rh", "Rh", "Rh", "Rh", "Rh", "Rh", "Rh", "Sc", "Sc", "Sc", "Rh", "Rh", "Rh"], "cartesian_positions_angstrom": [[-0.281, 1.488, -14.67], [-2.894, 1.488, -14.668], [-5.575, 1.495, -14.65], [-2.894, 4.252, -14.665], [-0.281, 4.257, -14.664], [-5.57, -1.266, -14.65], [-1.587, 2.86, -12.73], [-4.354, 2.859, -12.755], [-6.795, 0.098, -12.755], [-7.156, 2.885, -12.665], [-3.991, 0.122, -12.666], [-3.202, -0.003, -10.705], [-7.95, 2.759, -10.705], [-6.364, -0.008, -10.722], [-4.789, 2.754, -10.723], [-1.591, 2.771, -10.643], [-1.59, 4.629, -10.071], [-0.006, 1.834, -10.052], [-3.176, 1.834, -10.052], [-6.373, 1.818, -10.03], [-4.779, -0.943, -10.03], [-1.592, 4.614, -8.107], [-7.962, -0.918, -8.097], [-3.193, 1.843, -8.097], [-6.368, 1.835, -8.092], [-4.786, -0.926, -8.092], [-1.592, 2.77, -7.476], [0.0, 0.003, -7.463], [-3.184, 0.003, -7.463], [-4.778, 2.757, -7.448], [-6.377, -0.004, -7.448], [-6.376, 0.0, -5.503], [-3.188, -0.0, -5.51], [-4.782, 2.761, -5.503], [0.002, -0.0, -5.51], [-1.593, 2.762, -5.517], [-0.002, 1.841, -4.869], [-4.78, -0.919, -4.866], [-6.377, 1.842, -4.866], [-1.593, 4.601, -4.87], [-3.184, 1.841, -4.869], [0.0, 1.841, -2.917], [-4.783, -0.92, -2.917], [-6.377, 1.841, -2.917], [-1.594, 4.602, -2.917], [-3.188, 1.841, -2.917], [-6.377, 0.0, -2.277], [-3.188, 0.0, -2.277], [-4.783, 2.761, -2.277], [0.0, 0.0, -2.277], [-1.594, 2.761, -2.277], [-6.377, 0.0, -0.32], [-3.188, 0.0, -0.32], [-4.783, 2.761, -0.32], [0.0, 0.0, -0.32], [-1.594, 2.761, -0.32], [0.0, 1.841, 0.32], [-4.783, -0.92, 0.32], [-6.377, 1.841, 0.32], [-1.594, 4.602, 0.32], [-3.188, 1.841, 0.32], [0.0, 1.841, 2.277], [-4.783, -0.92, 2.277], [-6.377, 1.841, 2.277], [-1.594, 4.602, 2.277], [-3.188, 1.841, 2.277], [-6.377, 0.0, 2.917], [-3.188, 0.0, 2.917], [-4.783, 2.761, 2.917], [0.0, 0.0, 2.917], [-1.594, 2.761, 2.917], [-6.363, 0.007, 4.88], [-3.203, -0.006, 4.87], [-4.796, 2.769, 4.883], [0.011, -0.006, 4.873], [-1.594, 2.755, 4.883], [0.023, 1.837, 5.484], [-4.787, -0.921, 5.539], [-6.373, 1.836, 5.534], [-1.598, 4.618, 5.476], [-3.21, 1.834, 5.485], [-7.932, -0.93, 7.435], [-3.223, 1.825, 7.437], [-1.601, 4.629, 7.422], [-6.371, 1.833, 7.522], [-6.391, -0.001, 8.171], [-4.771, 2.761, 8.151], [-1.594, 2.754, 7.912], [-7.984, -2.757, 8.089], [-3.181, 0.003, 8.118], [-4.793, -0.921, 7.53], [-1.596, 2.716, 9.786], [-8.015, -2.764, 10.055], [-3.154, -0.008, 10.117], [-4.76, -0.861, 10.844], [-1.572, 4.409, 10.651], [-0.179, 1.829, 10.736], [-3.046, 1.865, 10.715], [-4.749, 2.775, 10.175], [-6.409, 1.938, 10.77], [-6.431, 0.021, 10.235], [-1.637, 2.824, 12.848], [-4.288, 2.862, 13.126], [-6.741, 0.022, 13.081], [-2.024, 0.107, 13.164], [-7.019, 2.746, 13.321], [-0.364, 1.434, 14.89], [-0.376, 4.13, 14.91], [-5.63, -1.349, 15.015], [-3.019, 4.18, 15.041], [-3.027, 1.458, 15.048], [-5.62, 1.382, 15.025], [-4.329, 2.8, 17.051], [-1.643, 0.043, 16.985], [-6.998, 0.024, 16.98], [-4.316, 0.032, 16.984], [-1.652, 2.798, 16.975], [-6.991, 2.784, 16.927], [-2.987, 4.181, 18.976], [-0.334, 1.412, 18.973], [-5.661, 1.408, 18.971], [-5.66, -1.347, 18.972], [-2.99, 1.406, 18.977], [-0.334, 4.177, 18.974], [-4.324, 2.795, 20.925], [-1.658, 0.036, 20.958], [-6.993, 0.036, 20.959], [-4.327, 0.033, 20.991], [-1.66, 2.798, 20.977], [-6.99, 2.798, 20.978]]}, "structure_relaxed_in_r2scan": {"lattice_angstrom": [[0.0, 5.523, 0.0], [-7.971, -2.761, 0.0], [-2.738, -0.061, 37.592]], "species": ["Rh", "Rh", "Rh", "Rh", "Rh", "Rh", "Sc", "Rh", "Rh", "Sc", "Sc", "N", "N", "N", "N", "N", "Ga", "Ga", "Ga", "Ga", "Ga", "N", "N", "N", "N", "N", "Ga", "Ga", "Ga", "Ga", "Ga", "N", "N", "N", "N", "N", "Ga", "Ga", "Ga", "Ga", "Ga", "N", "N", "N", "N", "N", "Ga", "Ga", "Ga", "Ga", "Ga", "N", "N", "N", "N", "N", "Ga", "Ga", "Ga", "Ga", "Ga", "N", "N", "N", "N", "N", "Ga", "Ga", "Ga", "Ga", "Ga", "N", "N", "N", "N", "N", "Ga", "Ga", "Ga", "Ga", "Ga", "N", "N", "N", "N", "Ga", "Ga", "Ga", "Ga", "Ga", "N", "N", "N", "N", "Ga", "Ga", "Ga", "Ga", "N", "Ga", "N", "Rh", "Sc", "Sc", "Sc", "Ga", "Rh", "Rh", "Rh", "Rh", "Rh", "Rh", "Sc", "Sc", "Sc", "Rh", "Rh", "Rh", "Rh", "Rh", "Rh", "Rh", "Rh", "Rh", "Sc", "Sc", "Sc", "Rh", "Rh", "Rh"], "cartesian_positions_angstrom": [[-0.275, 1.479, -14.669], [-2.896, 1.467, -14.663], [-5.576, 1.487, -14.669], [-2.9, 4.248, -14.653], [-0.282, 4.254, -14.664], [-5.571, -1.28, -14.67], [-1.587, 2.848, -12.768], [-4.383, 2.852, -12.704], [-6.766, 0.094, -12.705], [-7.155, 2.872, -12.692], [-3.999, 0.113, -12.69], [-3.21, -0.003, -10.722], [-7.95, 2.759, -10.724], [-6.363, -0.002, -10.684], [-4.798, 2.758, -10.685], [-1.595, 2.768, -10.672], [-1.594, 4.627, -10.091], [-0.006, 1.835, -10.063], [-3.184, 1.835, -10.063], [-6.38, 1.822, -10.015], [-4.782, -0.94, -10.015], [-1.594, 4.612, -8.118], [-7.968, -0.92, -8.101], [-3.191, 1.842, -8.101], [-6.376, 1.839, -8.077], [-4.784, -0.923, -8.077], [-1.594, 2.771, -7.478], [-0.007, 0.003, -7.46], [-3.181, 0.003, -7.461], [-4.778, 2.756, -7.447], [-6.382, -0.005, -7.447], [-6.378, -0.0, -5.501], [-3.187, 0.001, -5.508], [-4.782, 2.761, -5.5], [-0.001, 0.001, -5.508], [-1.594, 2.764, -5.518], [-0.004, 1.842, -4.869], [-4.781, -0.919, -4.867], [-6.378, 1.842, -4.867], [-1.594, 4.601, -4.87], [-3.185, 1.842, -4.87], [0.0, 1.841, -2.917], [-4.783, -0.92, -2.917], [-6.377, 1.841, -2.917], [-1.594, 4.602, -2.917], [-3.188, 1.841, -2.917], [-6.377, 0.0, -2.277], [-3.188, 0.0, -2.277], [-4.783, 2.761, -2.277], [0.0, 0.0, -2.277], [-1.594, 2.761, -2.277], [-6.377, 0.0, -0.32], [-3.188, 0.0, -0.32], [-4.783, 2.761, -0.32], [0.0, 0.0, -0.32], [-1.594, 2.761, -0.32], [0.0, 1.841, 0.32], [-4.783, -0.92, 0.32], [-6.377, 1.841, 0.32], [-1.594, 4.602, 0.32], [-3.188, 1.841, 0.32], [0.0, 1.841, 2.277], [-4.783, -0.92, 2.277], [-6.377, 1.841, 2.277], [-1.594, 4.602, 2.277], [-3.188, 1.841, 2.277], [-6.377, 0.0, 2.917], [-3.188, 0.0, 2.917], [-4.783, 2.761, 2.917], [0.0, 0.0, 2.917], [-1.594, 2.761, 2.917], [-6.363, 0.005, 4.876], [-3.203, -0.008, 4.867], [-4.795, 2.768, 4.88], [0.012, -0.008, 4.87], [-1.594, 2.752, 4.878], [0.024, 1.835, 5.489], [-4.788, -0.923, 5.543], [-6.372, 1.833, 5.538], [-1.598, 4.614, 5.479], [-3.21, 1.831, 5.49], [-7.93, -0.933, 7.436], [-3.221, 1.822, 7.435], [-1.6, 4.621, 7.419], [-6.368, 1.827, 7.517], [-6.389, -0.004, 8.184], [-4.769, 2.756, 8.159], [-1.593, 2.748, 7.932], [-7.982, -2.765, 8.093], [-3.179, -0.002, 8.126], [-4.793, -0.923, 7.528], [-1.596, 2.711, 9.798], [-8.008, -2.777, 10.043], [-3.151, -0.013, 10.1], [-4.749, -0.872, 10.853], [-1.571, 4.406, 10.67], [-0.173, 1.811, 10.726], [-3.056, 1.855, 10.731], [-4.748, 2.767, 10.153], [-6.402, 1.94, 10.777], [-6.426, 0.015, 10.239], [-1.638, 2.851, 12.85], [-4.279, 2.877, 13.132], [-6.75, 0.019, 13.032], [-2.076, 0.112, 13.152], [-7.035, 2.738, 13.297], [-0.373, 1.433, 14.867], [-0.375, 4.141, 14.879], [-5.64, -1.334, 14.999], [-3.024, 4.195, 15.043], [-3.027, 1.468, 15.067], [-5.611, 1.374, 15.009], [-4.333, 2.809, 17.047], [-1.626, 0.046, 16.948], [-7.011, 0.041, 16.943], [-4.317, 0.036, 17.002], [-1.659, 2.806, 16.992], [-6.983, 2.794, 16.91], [-2.986, 4.192, 18.968], [-0.333, 1.426, 18.959], [-5.659, 1.42, 18.966], [-5.661, -1.338, 18.962], [-2.99, 1.407, 18.968], [-0.33, 4.192, 18.964], [-4.321, 2.803, 20.907], [-1.659, 0.046, 20.946], [-6.988, 0.038, 20.948], [-4.326, 0.04, 20.975], [-1.652, 2.809, 20.952], [-6.989, 2.802, 20.953]]}}], "notes_on_the_results": {"notes": ["the search could add or remove atoms at the chemical potentials given, as if from a reservoir, and the interface energy includes what that gained; had the two crystals been their only source, with pure elements left over, the same cells would give 1.92 J/m², or less if those elements reacted in turn"]}, "run_times": ["structure search with the learned potential PET-MAD, 2 runs (78 to 130 atoms): 426 to 750 s each on 16 vCPUs (AMD EPYC, Intel Xeon).", "r²SCAN relaxation in our DFT code, 2 runs (78 to 130 atoms): 164 to 229 s each on 16 vCPUs (AMD EPYC).", "r²SCAN single point in our DFT code (78 atoms): 638 s on 16 vCPUs (Intel Xeon).", "r²SCAN single point in our DFT code (130 atoms): 292 s on 16 vCPUs (AMD EPYC)."]}